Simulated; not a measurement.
{"property": "segregation of a dopant, solute or vacancy to a planar fault", "host": "Rh", "host_structure": "fcc", "fault": "intrinsic stacking fault on (1 1 1)", "guest": "Ru on a site of Rh", "series": ["Guests on sites of Rh at the intrinsic stacking fault on (1 1 1) in fcc Rh"], "definition": "A segregation energy is that of the cell with the guest at a site, less that with it at the reference, 12.1 Å from the fault's middle. A negative one means that the fault binds the guest.", "method": "r²SCAN, with plane waves and PAW, in a fixed periodic cell of 132 sites, in which the faults lie 24 Å apart and the guest 9.3 Å from its images. The learned potential PET-MAD, which knows no charge, relaxed 15 starts, with the guest or its neighbours pushed off each site. r²SCAN relaxed every atom, from each ideal site, keeping each start's symmetry. The plane waves faded out smoothly about a cutoff of 450 eV, with Gaussian smearing of 0.2 eV, and energies are taken to zero width. It was relaxed on 4×4×1 k-points, and its energy is on 7×7×2. The DFT code's search for lower electronic states ran on each final structure, on the coarser mesh, and included magnetic ones. PBEsol and RPBE repeated the main sites as single points on r²SCAN's structures, at 360 and 360 eV. The structures were scaled by 0.995 for PBEsol and 1.014 for RPBE, which brings the pure host to that functional's own volume. There is no spin–orbit coupling, and no vibration or temperature. Neighbours are listed out to 3.28 Å, or to 1.22 times the nearest one's distance if that is more.", "known_errors": "No segregation energy has been checked directly. The changes that they imply in an intrinsic fault's energy missed their check against four measured alloys of Cu and Ag, with 5 to 10% of solute: all fell, as measured, but the median error was 75% (8 mJ/m²), and the three of Cu fell too far. Wider or longer cells, or denser k-meshes, moved the energies of ten substitutional solutes in nonmagnetic elemental metals by 0.005 eV (5%) on average, and at most by 0.02. Larger cells weren't tried in compounds. A search with three times the starts and no symmetry changed one of 13 cases drawn at random, none of them an interstitial, by over 0.01 eV. That was Ni in TiN, by 0.06, which can leave its site in several directions. A metal's expansion is an estimate, corrected by the finer mesh's stress and a guessed stiffness, and can differ by 0.05 Å from its relaxed structure's.", "segregation_energy_on_the_site_nearest_the_fault's_middle_eV": {"r2SCAN": -0.052, "PBEsol": -0.048, "RPBE": -0.043}, "agreement": "The methods agree on the sign. They span 0.009, or 19% of their mean size.", "sites": [{"height_ang": -1.11, "segregation_energy_eV": {"r2SCAN": -0.052, "PBEsol": -0.048, "RPBE": -0.043}, "r2SCAN": {"without_the_guest": {"stacking": "hexagonal", "neighbours_ang": "9 Rh at 2.687, 3 Rh at 2.702", "bader_charge_e": -0.01}, "neighbours_ang": "3 Rh at 2.667, 9 Rh at 2.677", "move_off_the_site_ang": 0.01, "bader_charge_e": 0.23, "segregation_on_the_coarser_mesh_eV": -0.07}}, {"height_ang": -3.3, "segregation_energy_eV": {"r2SCAN": -0.039, "PBEsol": -0.035, "RPBE": -0.033}, "r2SCAN": {"without_the_guest": {"stacking": "cubic", "neighbours_ang": "6 Rh at 2.684, 6 Rh at 2.688", "bader_charge_e": 0.01}, "neighbours_ang": "3 Rh at 2.664, 6 Rh at 2.672, 3 Rh at 2.680", "move_off_the_site_ang": 0.02, "bader_charge_e": 0.25, "segregation_on_the_coarser_mesh_eV": -0.039}}, {"height_ang": -5.49, "segregation_energy_eV": {"r2SCAN": -0.002}, "r2SCAN": {"without_the_guest": {"stacking": "cubic", "neighbours_ang": "3 Rh at 2.683, 9 Rh at 2.688", "bader_charge_e": 0.0}, "neighbours_ang": "3 Rh at 2.668, 9 Rh at 2.675", "move_off_the_site_ang": 0.0, "bader_charge_e": 0.24, "segregation_on_the_coarser_mesh_eV": 0.009}}, {"height_ang": -9.88, "segregation_energy_eV": {"r2SCAN": 0.002}, "r2SCAN": {"without_the_guest": {"stacking": "cubic", "neighbours_ang": "12 Rh at 2.688", "bader_charge_e": 0.0}, "neighbours_ang": "12 Rh at 2.673", "move_off_the_site_ang": 0.0, "bader_charge_e": 0.24, "segregation_on_the_coarser_mesh_eV": 0.003}}, {"height_ang": 12.07, "role": "the reference", "stands_at_eV": 0.0, "r2SCAN": {"without_the_guest": {"stacking": "cubic", "neighbours_ang": "12 Rh at 2.688", "bader_charge_e": 0.0}, "neighbours_ang": "12 Rh at 2.673", "move_off_the_site_ang": 0.0, "bader_charge_e": 0.24}}], "change_in_the_fault's_energy_for_each_percent_of_those_sites_mJ_per_m2": {"about": "It's an estimate for dilute guests spread at random, with no segregation. One part sums the energies on the 6 atomic planes of Rh nearest the fault, and is uncertain by about 0.8, from the reference alone. The other is from the fault's own stress, as each per cent changes the lattice by −0.007%, taken as alike along all axes.", "r2SCAN": -4.7, "its_parts": {"from_the_sites": -4.8, "from_the_lattice": 0.1}}, "relaxation_volume_at_the_reference_from_the_cell's_pressure_r2SCAN_ang3": -0.3, "clean_fault_r2SCAN": {"energy_mJ_per_m2": 248, "expansion_along_the_normal_ang": 0.0, "volume_for_each_site_ang3": 13.73}, "perfect_crystal_r2SCAN": {"space_group": "Fm-3m (225)", "unstrained_cell_to_which_the_indices_refer": {"a_ang": 3.801, "b_ang": 3.801, "c_ang": 3.801, "alpha": 90.0, "beta": 90.0, "gamma": 90.0}, "bulk_modulus_at_fixed_shape_and_sites_GPa": 281}, "structures_r2SCAN": {"about": "The atoms are those nearest the guest, in Å from it, with z along the fault's normal.", "cell_ang": [[8.063, -4.655, 0.0], [0.0, 9.311, 0.0], [0.0, 0.0, 24.144]], "at_a_height_of_-1.11_ang": ["Ru 0.000 0.000 0.000", "Rh 1.334 0.770 -2.177", "Rh 0.000 -1.540 -2.177", "Rh -1.334 0.770 -2.177", "Rh 1.342 0.775 2.182", "Rh 0.000 -1.549 2.182", "Rh -1.342 0.775 2.182", "Rh 1.338 2.319 -0.008", "Rh 2.677 -0.001 -0.008", "Rh -1.340 -2.318 -0.008", "Rh 1.340 -2.318 -0.008", "Rh -2.677 -0.001 -0.008", "Rh -1.338 2.319 -0.008", "Rh -2.693 -1.555 -2.198", "Rh 2.693 -1.555 -2.198", "Rh 0.000 3.110 -2.198", "Rh -2.692 -1.554 2.203", "Rh 2.692 -1.554 2.203", "Rh 0.000 3.109 2.203", "Rh 0.000 0.000 4.389", "Rh -1.343 -0.776 -4.384", "Rh 0.000 1.551 -4.384", "Rh 1.343 -0.776 -4.384", "Rh 4.030 2.327 -0.009", "Rh 0.000 -4.654 -0.009", "Rh -4.030 2.327 -0.009", "Rh 2.687 3.102 -2.197", "Rh 4.030 0.776 -2.197", "Rh -1.343 -3.878 -2.197", "Rh 1.343 -3.878 -2.197"], "at_the_reference": ["Ru 0.000 0.000 0.000", "Rh 1.337 0.772 -2.181", "Rh -1.337 -0.772 2.181", "Rh 1.337 -0.772 2.181", "Rh 0.000 -1.543 -2.181", "Rh 0.000 1.543 2.181", "Rh -1.337 0.772 -2.181", "Rh 1.337 2.315 0.000", "Rh 2.673 0.000 0.000", "Rh -1.337 -2.315 0.000", "Rh 1.337 -2.315 0.000", "Rh -2.673 0.000 0.000", "Rh -1.337 2.315 0.000", "Rh 2.692 1.554 2.195", "Rh -2.692 -1.554 -2.195", "Rh 0.000 -3.108 2.195", "Rh 2.692 -1.554 -2.195", "Rh -2.692 1.554 2.195", "Rh 0.000 3.108 -2.195", "Rh 1.343 0.775 4.384", "Rh -1.343 -0.775 -4.384", "Rh 0.000 -1.551 4.384", "Rh 1.343 -0.775 -4.384", "Rh -1.343 0.775 4.384", "Rh 0.000 1.551 -4.384", "Rh -4.030 -0.775 2.193", "Rh 2.687 3.103 -2.193", "Rh -2.687 -3.103 2.193", "Rh 4.030 0.775 -2.193", "Rh -1.344 -3.878 -2.193"]}, "run_times": ["r²SCAN relaxation of the perfect crystal, in the DFT code (1 atoms): 13 s on 8 vCPUs (AMD EPYC).", "r²SCAN relaxation of a fault, with single points of it and of the perfect crystal, in the DFT code (11 atoms): 267 s on 16 vCPUs (AMD EPYC).", "a search of a guest's sites and forms on the learned potential PET-MAD (132 atoms): 70 s on 16 vCPUs (AMD EPYC).", "r²SCAN runs of the wide cell without a guest, in the DFT code, 2 runs (132 atoms): 89 to 260 s each on 16 vCPUs (AMD EPYC).", "r²SCAN relaxation and single point of a guest at one site, in the DFT code, 5 runs (132 atoms): 1,305 to 3,039 s each on 16 vCPUs (AMD EPYC, Intel Xeon).", "PBEsol search for the perfect crystal's volume, in the DFT code (1 atoms): 7 s on 8 vCPUs (AMD EPYC).", "PBEsol single points on r²SCAN's structures, in the DFT code, 3 runs (132 atoms): 454 to 952 s each on 16 vCPUs (AMD EPYC).", "RPBE search for the perfect crystal's volume, in the DFT code (1 atoms): 8 s on 8 vCPUs (AMD EPYC).", "RPBE single points on r²SCAN's structures, in the DFT code, 3 runs (132 atoms): 437 to 848 s each on 16 vCPUs (AMD EPYC, Intel Xeon)."]}